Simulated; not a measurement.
{"formula": "LiCdBO3", "space_group": "P-6", "property": "spin–orbit splittings at the band edges", "method": {"name": "r²SCAN with spin–orbit coupling", "program": "dft", "known_error": "In our tests on 11 semiconductors with no atom heavier than tellurium, r²SCAN's split-off energies were typically 5% under the measured ones (in Carrier and Wei, arXiv:cond-mat/0403409), while its gaps are usually too narrow, and its spin splittings have had only one test against measurement (Sakano et al., arXiv:1205.3005)."}, "notes": ["The bands, and so the gap, were made self-consistent with spin–orbit coupling, with no atom moved.", "The remaining notes are on the crystal's structure and ground state.", "The gap in r²SCAN is typically 20 to 30% too narrow, by our tests."], "structure": {"cell": {"a": 8.312, "c": 3.255}, "sites": [["Li", "3j", 0.3832, 0.0413, 0], ["Cd", "3k", 0.0302, 0.7027, 0.5], ["B", "1a", 0, 0, 0], ["B", "1c", "1/3", "2/3", 0], ["B", "1f", "2/3", "1/3", 0.5], ["O", "3j", 0.1915, 0.1055, 0], ["O", "3j", 0.2276, 0.4755, 0], ["O", "3k", 0.5402, 0.1446, 0.5]], "relaxed_in": "r²SCAN", "starting_structure": "a measured one from the Crystallography Open Database"}, "values": {"r²SCAN_gap_without_the_coupling_eV": 2.74, "r²SCAN_gap_with_the_coupling_eV": 2.73, "valence_top_at": "A", "conduction_bottom_at": "Γ", "valence_spin_splitting_meV": 0, "valence_spin_splitting_coefficient_α_eV_Å": "under 0.05", "conduction_spin_splitting_meV": 0, "conduction_spin_splitting_coefficient_α_eV_Å": "under 0.05"}, "ground_state": {"method": "r²SCAN", "program": "dft", "energy_above_hull_meV_per_atom": 0, "magnetic_order": "none"}, "notes_on_the_results": {"notes": ["Without the coupling, neither edge is a threefold level that lies clear of the other bands, so no split-off energy is given.", "Spins at the valence edge: the band's two branches lie within 1 meV of each other. Near A they have no splitting that is linear in k, or one with a coefficient under 0.05 eV Å.", "Spins at the conduction edge: the band's two branches lie within 1 meV of each other. Near Γ they have no splitting that is linear in k, or one with a coefficient under 0.05 eV Å."]}, "run_times": {"this_property": ["r²SCAN+SOC single point with band energies (18 atoms, 63 k-points, with a search for the band edges over many further k-points): 34 s on 16 vCPUs (AMD EPYC)."]}}